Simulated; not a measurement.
{"formula": "CeIn3", "space_group": "Pm-3m", "property": "relaxed structure and ground state", "method": {"name": "r²SCAN+D4", "program": "dft", "in_general": "The crystal is relaxed with density functional theory in a plane-wave PAW code, using r²SCAN+D4, with spin. That is r²SCAN, a meta-GGA functional, with the D4 correction for dispersion forces. DFT starts from a learned potential's guess (PET-MAD or PET-OMat) where that lies near the starting structure, and from the starting structure too where the guess goes far. A few collinear magnetic orders are tried wherever a moment survives, and the relaxation keeps the starting symmetry unless such an order lowers it. All this is at 0 K, for perfectly ordered crystals, without zero-point energy, spin–orbit coupling or a Hubbard U. D4 adds an attraction between pairs of atoms, whose strength goes by their elements, their numbers of neighbours and their estimated charges, and a term for triples. For many elements the pairs' strength can change abruptly with the number of neighbours, which put steps of up to 40 meV per atom in the energies of their measured crystals as we scaled the cells. Such steps turned up with Be, Na, Mg, K, Ca, Cr, Mn, Fe, Co, Ni, Rb, Sr, Tc, Ru, Pd, In, Sn, Cs, Ba, Eu, Re, Os, Tl and Pb, though seldom with some of them. Smaller ones, of up to about 7 meV per atom, also turned up with some of the other elements, most often Mo and W."}, "notes": ["r²SCAN leaves the 4f electron of trivalent Ce at the Fermi level, which can make an insulator a metal. A partly filled 4f shell has several states in r²SCAN, and a calculation can end in one that is up to 0.1 eV per atom above the lowest.", "The dispersion term of r²SCAN+D4 can change abruptly with an atom's number of neighbours. As we scaled measured crystals' cells, this put steps of up to 8 meV per atom in the energies of some with In. We didn't check this crystal or its elements' references for such a step. One could make its cell and energy wrong."], "caution": "Some of these results are doubtful; see the notes after them.", "values": {"volume_Å3_per_atom": 25.6, "density_g_per_cm3": 7.86, "formation_energy_eV_per_atom": -0.541, "band_gap_eV": 0.0, "magnetic_order": "antiferromagnetic", "net_spin_moment_μB_per_formula_unit": 0.0, "largest_atomic_spin_moment_μB": 0.95}, "structure": {"cell": {"a": 4.678}, "sites": [["Ce", "1a", 0, 0, 0], ["In", "3c", 0, 0.5, 0.5]], "relaxed_in": "r²SCAN+D4", "starting_structure": "a measured one from the Crystallography Open Database", "before_relaxation": {"space_group": "Pm-3m", "cell": {"a": 4.691}, "sites": [["Ce", "1a", 0, 0, 0], ["In", "3c", 0, 0.5, 0.5]]}}, "measured": ["Measured at an unlisted temperature: a = 4.691 Å (Moshopoulou et al., Acta Crystallographica B, 2006; COD 2100455). The relaxed volume is 0.8% smaller."], "notes_on_the_results": {"notes": ["Relaxed CeIn₃: space group Pm-3m, 4 atoms in the primitive cell, 25.60 Å³ per atom, 7.86 g/cm³", "Neighbours: Ce has 12 In at 3.31 Å [cuboctahedron]. In has 4 Ce at 3.31 Å and 8 In at 3.31 Å [cuboctahedron].", "Formation energy: −0.541 eV per atom, from fcc Ce (space group Fm-3m) and fcc In (space group Fm-3m, not its usual form).", "Magnetism: antiferromagnetic, with no net moment. Spins are opposed in 2/3 of the Ce–Ce pairs at 4.68 Å and in 2/3 at 6.62 Å. The spins form alternating (110) layers, 3.3 Å apart. The moments within atomic spheres, whose radii are about 0.4 of each atom's shortest bond and so grow with it, are Ce ±0.95 μB.", "This is the lowest state found from five collinear starts. On the structure to which parallel spins first relaxed, rougher runs with fewer k-points give the states these energies in meV per Ce, by the share of Ce–Ce pairs that are opposed: this order (2/3 at 4.67 Å), −44; 1/3 at 4.67 Å, −34; all at 4.67 Å, −0.9; parallel, 0. With each relaxed and with the full k-points, this state lies 9.7 meV per Ce below parallel spins. The list leaves out the state without moments, which lies at +104.", "Parallel spins gain 30 meV per Ce by a distortion that changes the crystal's symmetry, to which an opposed order led, and the comparison allows for that. Much of that gain may come from another filling of the f orbitals, and not from the atoms' moves.", "This order strains the crystal by up to 0.3%, which is averaged out in the structure above.", "The list is from before parallel spins gained 30 meV per Ce, so its differences hold much of that gain, and aren't couplings of the spins.", "Band gap (r²SCAN+D4): none, so it is a metal. The density of states at the Fermi level, averaged over about 0.1 eV, is 1.41 per eV per atom."]}, "run_times": {"this_calculation": ["r²SCAN+D4 single point, 10 runs: from 4 s (4 atoms, 5×5×5 k-mesh, spin-polarised) to 82 s (8 atoms, 432 k-points, spin-polarised) on 4 vCPUs, summing to 4.8 min.", "r²SCAN+D4 relaxation (4 atoms, 500 k-points, spin-polarised, 5 steps): 31 s on 4 vCPUs (AMD EPYC).", "r²SCAN+D4 relaxation, 2 runs (spin-polarised, 4 steps): 23 s (4 atoms, 2,000 k-points) and 23 s (8 atoms, 432 k-points) on 16 vCPUs (AMD EPYC).", "r²SCAN+D4 single point with band energies (8 atoms, 432 k-points, bands at 128 k-points, spin-polarised): 66 s on 16 vCPUs (AMD EPYC).", "Together these used 51 vCPU-minutes."]}}